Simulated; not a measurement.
{"formula": "CaSiAs2", "space_group": "I-42d", "property": "Bader charges", "method": {"name": "r²SCAN, with Bader's analysis of the density", "program": "our DFT code", "known_error": "In our tests on over 100 crystals, our DFT code's and VASP's mean charges of an element differed by 0.01 e in the median, and by about 0.3 e at most, in perchlorates, where our DFT code's match a calculation with all the electrons."}, "notes": ["A Bader charge is not an oxidation state: in a salt it's usually smaller, and in an alloy it also counts how the atoms share the space.", "Our own script averages the atoms' charges, and gives any maximum of the density on a bond between two like atoms of a non-metal or metalloid to those atoms.", "The remaining notes are on the crystal's structure and ground state.", "The gap in r²SCAN is typically 20 to 30% too narrow, by our tests."], "values": {"mean_charges_e": {"Ca": 1.48, "Si": 1.49, "As": -1.48}, "mean_basin_volumes_Å3": {"Ca": 15.4, "Si": 12.3, "As": 34.5}}, "structure": {"cell": {"a": 6.816, "c": 8.319}, "sites": [["Ca", "4a", 0, 0, 0], ["Si", "4b", 0, 0, 0.5], ["As", "8d", 0.322, 0.25, 0.125]], "relaxed_in": "r²SCAN", "starting_structure": "a calculated one from the Alexandria database"}, "ground_state": {"method": "r²SCAN", "program": "our DFT code", "energy_above_hull_meV_per_atom": 73, "magnetic_order": "none"}, "run_times": {"this_property": ["Our DFT code, r²SCAN single point with Bader charges (8 atoms, 192 k-points): 12 s on 4 vCPUs (AMD EPYC)."]}}